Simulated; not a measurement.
{"formula": "Rb2Li2PaTe4", "space_group": "C2/m", "property": "Bader charges", "method": {"name": "r²SCAN+rVV10, with Bader's analysis of the density", "program": "our DFT code", "known_error": "In our tests on over 100 crystals, our DFT code's and VASP's mean charges of an element differed by 0.01 e in the median, and by about 0.3 e at most, in perchlorates, where our DFT code's match a calculation with all the electrons."}, "notes": ["Sites are numbered by element in the order of the structure's list, and are given only where an element's atoms differ by 0.05 e or more.", "A Bader charge is not an oxidation state: in a salt it's usually smaller, and in an alloy it also counts how the atoms share the space.", "Our own script averages the atoms' charges, and gives any maximum of the density on a bond between two like atoms of a non-metal or metalloid to those atoms.", "The values leave out spin–orbit coupling.", "The remaining notes are on the crystal's structure and ground state.", "Few compounds of Pa have been made, so a missing competing phase is likelier than usual.", "A partly filled 5f shell has several states in r²SCAN, and a calculation can end in one that is up to 0.1 eV per atom above the lowest, with another gap and another ranking of the magnetic orders.", "With moments on an open 5f shell, the gap in r²SCAN+rVV10 was typically one to two thirds of HSE06's in our tests, both without spin–orbit coupling, which may narrow them.", "With spin–orbit coupling a gap in r²SCAN+rVV10 is usually too narrow, so it needn't be nearer the real one than the gap without.", "r²SCAN+rVV10 can choose the wrong magnetic order, or give one to a crystal that really has none."], "caution": "The crystal's structure or ground state is in some doubt; see the notes after the results.", "values": {"mean_charges_e": {"Rb": 0.79, "Li": 0.87, "Pa": 1.93, "Te": -1.31}, "charges_of_unlike_sites_e": {"Te1": -1.41, "Te2": -1.22}, "mean_basin_volumes_Å3": {"Rb": 30.2, "Li": 3.9, "Pa": 23.6, "Te": 52.7}}, "structure": {"cell": {"a": 16.629, "b": 4.58, "c": 8.457, "beta": 109.86}, "sites": [["Rb", "4i", 0.1374, 0, 0.565], ["Li", "4i", 0.3184, 0, 0.0121], ["Pa", "2a", 0, 0, 0], ["Te", "4i", 0.1959, 0, 0.1765], ["Te", "4i", 0.4846, 0, 0.2386]], "relaxed_in": "r²SCAN+rVV10", "starting_structure": "a calculated one from the Alexandria database"}, "ground_state": {"method": "r²SCAN+rVV10", "program": "our DFT code", "energy_above_hull_meV_per_atom": 0, "magnetic_order": "antiferromagnetic"}, "notes_on_the_results": {"notes": ["The remaining notes are on the crystal's structure and ground state.", "The ground state's moments on protactinium are the spins alone, without the orbital moments that spin–orbit coupling brings. The real moments on protactinium, and their order, may be quite different, or they may vanish."]}, "run_times": {"this_property": ["Our DFT code, r²SCAN+rVV10 single point with Bader charges (18 atoms, 64 k-points, spin-polarised): 2.6 min on 16 vCPUs (Intel Xeon)."]}}